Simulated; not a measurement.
{"material": "amorphous SiZrO₄ on GaN", "family": "amorphous insulators on GaN and silicon carbide", "design": {"channel": "GaN", "host": "Zr", "guest": "Si", "share": 0.5, "nitrogen": 0}, "what": "one periodic stack of amorphous SiZrO₄ and GaN(0001), with two interfaces", "formula": "Ga120Zr19H18N120O85Si19", "method": "Quenched from the melt with the learned potential PET-MAD, and partly relaxed in r²SCAN with the channel's inner planes held. The barriers use this stack's line-up, HSE06 edges for the channel, and dielectric-dependent PBE0 edges for the vibrating glass. The channel is two mirrored halves, whose backs are capped with hydrogen and face each other across a gap.", "check_against_measurements": {"summary": "Barriers for holes were compared with 18 photoemission values from three groups, mostly of simple oxides on GaN. A change of insulator within one group's values was 0.63 eV off, against 1.03 eV for predicting no change, but among the metal oxides alone it was hardly better than predicting no change. Barriers for electrons failed the same check (1.6 eV off, no better than no change), and oxynitrides, the interface's own dipole and the other properties are unchecked.", "properties": {"barrier for holes": {"bar": "missed, with an error in a change of 0.63 eV, where 0.5 was allowed and predicting no change gives 1.03", "least_change_taken_as_resolved": "0.65 eV"}}, "failed": {"barrier for electrons": "an error in a change of 1.63 eV, against a bar of 0.50 and 1.60 for predicting no change"}}, "known_limit": "Against 12 measured cases on GaN and SiC, ten of this method's conduction edges were within about 0.8 eV, as often high as low. MgO's was about 3 eV too low, and that of an oxide of Al and Ti 1.5 eV too high. So a change in the barrier for electrons between insulators was no better than predicting none.", "caveats": ["By our own rule, a cell is partly crystallised if its cations' strongest Bragg peak is over half a perfect crystal's. Glassy ones have 0.15 to 0.4 of it, and some lie between.", "The hybrid's gaps of these glasses can miss those of real films by about 2 eV either way. Silica's is 9.9 eV against a measured 8.9 (Afanas'ev and Stesmans, 2000), and MgO's barriers on GaN are 2.3 eV for holes and 0.1 for electrons, against a measured 1.2 and 2.8 (Supardan and colleagues, 2019)."], "against_photoemission": "This very pair wasn't compared. In the check's SiO₂ on GaN, the barrier for holes is within 0.1 eV of the median of 2 series of measurements (whose values span 1.2 eV). In the check's ZrO₂ on GaN, the insulator's conduction edge over the channel's valence edge is 0.32 eV below one group's measured value, and the barrier for holes is 0.75 eV above one group's measured value. This design may miss by another amount.", "quench_ps": 13.8, "partly_crystallised": false, "strongest_bragg_peak_of_the_cations": 0.233, "barriers_ev": {"electrons": 2.205, "holes": 1.949}, "r2scan_gap_at_one_k_point_ev": 2.33, "largest_force_left_ev_angstrom": 0.08, "structure_from_learned_potential": {"lattice_angstrom": [[9.567, 5.524, 0.0], [-9.567, 5.524, 0.0], [0.0, 0.0, 45.907]], "sites_fractional": [["Ga", 0.0015, 0.5036, 0.6108], ["Ga", 0.1623, 0.8353, 0.6088], ["Ga", 0.9969, 0.9999, 0.6072], ["Ga", 0.1628, 0.3271, 0.6138], ["Ga", 0.3285, 0.6679, 0.615], ["Ga", 0.3305, 0.1648, 0.6108], ["Ga", 0.504, 0.5143, 0.6142], ["Ga", 0.6664, 0.8362, 0.6088], ["Ga", 0.5001, 0.0013, 0.61], ["Ga", 0.6672, 0.3344, 0.6118], ["Ga", 0.833, 0.671, 0.61], ["Ga", 0.8321, 0.1676, 0.6108], ["N", 0.1659, 0.668, 0.597], ["N", 0.3341, 0.0017, 0.5962], ["N", 0.1654, 0.1664, 0.5961], ["N", 0.329, 0.4997, 0.6005], ["N", 0.4957, 0.8309, 0.5978], ["N", 0.4997, 0.3393, 0.6004], ["N", 0.6661, 0.6689, 0.5957], ["N", 0.8348, 0.0063, 0.5952], ["N", 0.6651, 0.1679, 0.5965], ["N", 0.832, 0.5026, 0.5975], ["N", 0.9978, 0.8354, 0.595], ["N", 0.0022, 0.3348, 0.5977], ["Ga", 0.1671, 0.6662, 0.5548], ["Ga", 0.3337, 0.0005, 0.5542], ["Ga", 0.1668, 0.1675, 0.5542], ["Ga", 0.3326, 0.5001, 0.5565], ["Ga", 0.4984, 0.8322, 0.5551], ["Ga", 0.5004, 0.3351, 0.556], ["Ga", 0.6662, 0.6663, 0.5542], ["Ga", 0.8334, 0.0013, 0.5535], ["Ga", 0.6666, 0.1669, 0.5545], ["Ga", 0.8333, 0.5003, 0.5549], ["Ga", 0.9996, 0.8332, 0.5534], ["Ga", 0.0009, 0.3333, 0.5552], ["N", 0.0, 0.5, 0.5407], ["N", 0.1667, 0.8333, 0.5407], ["N", 0.0, 0.0, 0.5407], ["N", 0.1667, 0.3333, 0.5407], ["N", 0.3333, 0.6667, 0.5407], ["N", 0.3333, 0.1667, 0.5407], ["N", 0.5, 0.5, 0.5407], ["N", 0.6667, 0.8333, 0.5407], ["N", 0.5, 0.0, 0.5407], ["N", 0.6667, 0.3333, 0.5407], ["N", 0.8333, 0.6667, 0.5407], ["N", 0.8333, 0.1667, 0.5407], ["Ga", 0.0, 0.5, 0.498], ["Ga", 0.1667, 0.8333, 0.498], ["Ga", 0.0, 0.0, 0.498], ["Ga", 0.1667, 0.3333, 0.498], ["Ga", 0.3333, 0.6667, 0.498], ["Ga", 0.3333, 0.1667, 0.498], ["Ga", 0.5, 0.5, 0.498], ["Ga", 0.6667, 0.8333, 0.498], ["Ga", 0.5, 0.0, 0.498], ["Ga", 0.6667, 0.3333, 0.498], ["Ga", 0.8333, 0.6667, 0.498], ["Ga", 0.8333, 0.1667, 0.498], ["N", 0.1667, 0.6667, 0.4841], ["N", 0.3333, 1.0, 0.4841], ["N", 0.1667, 0.1667, 0.4841], ["N", 0.3333, 0.5, 0.4841], ["N", 0.5, 0.8333, 0.4841], ["N", 0.5, 0.3333, 0.4841], ["N", 0.6667, 0.6667, 0.4841], ["N", 0.8333, 1.0, 0.4841], ["N", 0.6667, 0.1667, 0.4841], ["N", 0.8333, 0.5, 0.4841], ["N", 0.0, 0.8333, 0.4841], ["N", 1.0, 0.3333, 0.4841], ["Ga", 0.1667, 0.6667, 0.4415], ["Ga", 0.3333, 1.0, 0.4415], ["Ga", 0.1667, 0.1667, 0.4415], ["Ga", 0.3333, 0.5, 0.4415], ["Ga", 0.5, 0.8333, 0.4415], ["Ga", 0.5, 0.3333, 0.4415], ["Ga", 0.6667, 0.6667, 0.4415], ["Ga", 0.8333, 1.0, 0.4415], ["Ga", 0.6667, 0.1667, 0.4415], ["Ga", 0.8333, 0.5, 0.4415], ["Ga", 0.0, 0.8333, 0.4415], ["Ga", 1.0, 0.3333, 0.4415], ["N", 0.0, 0.5, 0.4275], ["N", 0.1667, 0.8333, 0.4275], ["N", 0.0, 0.0, 0.4275], ["N", 0.1667, 0.3333, 0.4275], ["N", 0.3333, 0.6667, 0.4275], ["N", 0.3333, 0.1667, 0.4275], ["N", 0.5, 0.5, 0.4275], ["N", 0.6667, 0.8333, 0.4275], ["N", 0.5, 0.0, 0.4275], ["N", 0.6667, 0.3333, 0.4275], ["N", 0.8333, 0.6667, 0.4275], ["N", 0.8333, 0.1667, 0.4275], ["Ga", 0.0, 0.5, 0.3849], ["Ga", 0.1667, 0.8333, 0.3849], ["Ga", 0.0, 0.0, 0.3849], ["Ga", 0.1667, 0.3333, 0.3849], ["Ga", 0.3333, 0.6667, 0.3849], ["Ga", 0.3333, 0.1667, 0.3849], ["Ga", 0.5, 0.5, 0.3849], ["Ga", 0.6667, 0.8333, 0.3849], ["Ga", 0.5, 0.0, 0.3849], ["Ga", 0.6667, 0.3333, 0.3849], ["Ga", 0.8333, 0.6667, 0.3849], ["Ga", 0.8333, 0.1667, 0.3849], ["N", 0.1667, 0.6667, 0.3709], ["N", 0.3333, 1.0, 0.3709], ["N", 0.1667, 0.1667, 0.3709], ["N", 0.3333, 0.5, 0.3709], ["N", 0.5, 0.8333, 0.3709], ["N", 0.5, 0.3333, 0.3709], ["N", 0.6667, 0.6667, 0.3709], ["N", 0.8333, 1.0, 0.3709], ["N", 0.6667, 0.1667, 0.3709], ["N", 0.8333, 0.5, 0.3709], ["N", 0.0, 0.8333, 0.3709], ["N", 1.0, 0.3333, 0.3709], ["H", 0.3333, 1.0, 0.3487], ["H", 0.1667, 0.1667, 0.3487], ["H", 0.3333, 0.5, 0.3487], ["H", 0.5, 0.8333, 0.3487], ["H", 0.6667, 0.6667, 0.3487], ["H", 0.6667, 0.1667, 0.3487], ["H", 0.8333, 0.5, 0.3487], ["H", 0.0, 0.8333, 0.3487], ["H", 1.0, 0.3333, 0.3487], ["Ga", 0.0031, 0.4942, 0.9974], ["Ga", 0.1724, 0.8352, 0.9974], ["Ga", 0.0004, 0.0002, 0.9983], ["Ga", 0.1661, 0.331, 0.0033], ["Ga", 0.3356, 0.6663, 0.0012], ["Ga", 0.3405, 0.1669, 0.9982], ["Ga", 0.4937, 0.4927, 0.0008], ["Ga", 0.6648, 0.8348, 0.9986], ["Ga", 0.5003, 0.9984, 0.0033], ["Ga", 0.6713, 0.3325, 0.9988], ["Ga", 0.8345, 0.6642, 0.0058], ["Ga", 0.832, 0.1634, 0.0006], ["N", 0.1663, 0.6655, 0.0121], ["N", 0.3315, 0.0002, 0.0144], ["N", 0.171, 0.1637, 0.0131], ["N", 0.3327, 0.4994, 0.0156], ["N", 0.5005, 0.8302, 0.0155], ["N", 0.5049, 0.3322, 0.0139], ["N", 0.6648, 0.6638, 0.0122], ["N", 0.8328, 0.996, 0.0135], ["N", 0.6687, 0.1676, 0.0145], ["N", 0.8394, 0.4997, 0.0136], ["N", 0.0019, 0.8321, 0.0132], ["N", 0.9981, 0.3306, 0.0156], ["Ga", 0.166, 0.6665, 0.0555], ["Ga", 0.3324, 0.0003, 0.0565], ["Ga", 0.1678, 0.1657, 0.056], ["Ga", 0.3331, 0.5003, 0.0574], ["Ga", 0.5001, 0.8326, 0.0572], ["Ga", 0.5005, 0.3323, 0.0562], ["Ga", 0.6651, 0.6667, 0.0566], ["Ga", 0.8334, 0.9996, 0.056], ["Ga", 0.6675, 0.1674, 0.0567], ["Ga", 0.8345, 0.4983, 0.0567], ["Ga", 0.0023, 0.835, 0.0564], ["Ga", 0.9993, 0.3333, 0.057], ["N", 0.0, 0.5, 0.0705], ["N", 0.1667, 0.8333, 0.0705], ["N", 0.0, 0.0, 0.0705], ["N", 0.1667, 0.3333, 0.0705], ["N", 0.3333, 0.6667, 0.0705], ["N", 0.3333, 0.1667, 0.0705], ["N", 0.5, 0.5, 0.0705], ["N", 0.6667, 0.8333, 0.0705], ["N", 0.5, 0.0, 0.0705], ["N", 0.6667, 0.3333, 0.0705], ["N", 0.8333, 0.6667, 0.0705], ["N", 0.8333, 0.1667, 0.0705], ["Ga", 0.0, 0.5, 0.1131], ["Ga", 0.1667, 0.8333, 0.1131], ["Ga", 0.0, 0.0, 0.1131], ["Ga", 0.1667, 0.3333, 0.1131], ["Ga", 0.3333, 0.6667, 0.1131], ["Ga", 0.3333, 0.1667, 0.1131], ["Ga", 0.5, 0.5, 0.1131], ["Ga", 0.6667, 0.8333, 0.1131], ["Ga", 0.5, 0.0, 0.1131], ["Ga", 0.6667, 0.3333, 0.1131], ["Ga", 0.8333, 0.6667, 0.1131], ["Ga", 0.8333, 0.1667, 0.1131], ["N", 0.1667, 0.6667, 0.1271], ["N", 0.3333, 1.0, 0.1271], ["N", 0.1667, 0.1667, 0.1271], ["N", 0.3333, 0.5, 0.1271], ["N", 0.5, 0.8333, 0.1271], ["N", 0.5, 0.3333, 0.1271], ["N", 0.6667, 0.6667, 0.1271], ["N", 0.8333, 1.0, 0.1271], ["N", 0.6667, 0.1667, 0.1271], ["N", 0.8333, 0.5, 0.1271], ["N", 0.0, 0.8333, 0.1271], ["N", 1.0, 0.3333, 0.1271], ["Ga", 0.1667, 0.6667, 0.1697], ["Ga", 0.3333, 1.0, 0.1697], ["Ga", 0.1667, 0.1667, 0.1697], ["Ga", 0.3333, 0.5, 0.1697], ["Ga", 0.5, 0.8333, 0.1697], ["Ga", 0.5, 0.3333, 0.1697], ["Ga", 0.6667, 0.6667, 0.1697], ["Ga", 0.8333, 1.0, 0.1697], ["Ga", 0.6667, 0.1667, 0.1697], ["Ga", 0.8333, 0.5, 0.1697], ["Ga", 0.0, 0.8333, 0.1697], ["Ga", 1.0, 0.3333, 0.1697], ["N", 0.0, 0.5, 0.1837], ["N", 0.1667, 0.8333, 0.1837], ["N", 0.0, 0.0, 0.1837], ["N", 0.1667, 0.3333, 0.1837], ["N", 0.3333, 0.6667, 0.1837], ["N", 0.3333, 0.1667, 0.1837], ["N", 0.5, 0.5, 0.1837], ["N", 0.6667, 0.8333, 0.1837], ["N", 0.5, 0.0, 0.1837], ["N", 0.6667, 0.3333, 0.1837], ["N", 0.8333, 0.6667, 0.1837], ["N", 0.8333, 0.1667, 0.1837], ["Ga", 0.0, 0.5, 0.2263], ["Ga", 0.1667, 0.8333, 0.2263], ["Ga", 0.0, 0.0, 0.2263], ["Ga", 0.1667, 0.3333, 0.2263], ["Ga", 0.3333, 0.6667, 0.2263], ["Ga", 0.3333, 0.1667, 0.2263], ["Ga", 0.5, 0.5, 0.2263], ["Ga", 0.6667, 0.8333, 0.2263], ["Ga", 0.5, 0.0, 0.2263], ["Ga", 0.6667, 0.3333, 0.2263], ["Ga", 0.8333, 0.6667, 0.2263], ["Ga", 0.8333, 0.1667, 0.2263], ["N", 0.1667, 0.6667, 0.2402], ["N", 0.3333, 1.0, 0.2402], ["N", 0.1667, 0.1667, 0.2402], ["N", 0.3333, 0.5, 0.2402], ["N", 0.5, 0.8333, 0.2402], ["N", 0.5, 0.3333, 0.2402], ["N", 0.6667, 0.6667, 0.2402], ["N", 0.8333, 1.0, 0.2402], ["N", 0.6667, 0.1667, 0.2402], ["N", 0.8333, 0.5, 0.2402], ["N", 0.0, 0.8333, 0.2402], ["N", 1.0, 0.3333, 0.2402], ["H", 0.3333, 1.0, 0.2625], ["H", 0.1667, 0.1667, 0.2625], ["H", 0.3333, 0.5, 0.2625], ["H", 0.5, 0.8333, 0.2625], ["H", 0.6667, 0.6667, 0.2625], ["H", 0.6667, 0.1667, 0.2625], ["H", 0.8333, 0.5, 0.2625], ["H", 0.0, 0.8333, 0.2625], ["H", 1.0, 0.3333, 0.2625], ["O", 0.8385, 0.7153, 0.6484], ["O", 0.7488, 0.5298, 0.7344], ["O", 0.3854, 0.1876, 0.9569], ["O", 0.4924, 0.1284, 0.7652], ["O", 0.4284, 0.4434, 0.9632], ["O", 0.5212, 0.3122, 0.8081], ["Si", 0.151, 0.1291, 0.663], ["O", 0.5896, 0.1849, 0.9186], ["O", 0.8137, 0.4418, 0.9052], ["O", 0.4509, 0.8415, 0.9178], ["Si", 0.1495, 0.3858, 0.7961], ["O", 0.4158, 0.9656, 0.8758], ["Zr", 0.6716, 0.5169, 0.8212], ["O", 0.8065, 0.2562, 0.8153], ["O", 0.0526, 0.3038, 0.7688], ["Si", 0.6008, 0.7807, 0.7948], ["Si", 0.83, 0.8462, 0.6604], ["O", 0.7227, 0.8863, 0.6461], ["Si", 0.9901, 0.3056, 0.9488], ["Zr", 0.0535, 0.2648, 0.8705], ["Zr", 0.914, 0.6325, 0.8862], ["O", 0.9817, 0.4824, 0.6506], ["O", 0.5699, 0.4068, 0.92], ["O", 0.8912, 0.4241, 0.756], ["O", 0.893, 0.6973, 0.9244], ["O", 0.0919, 0.4283, 0.7086], ["O", 0.5322, 0.6, 0.6504], ["O", 0.0675, 0.2724, 0.8214], ["O", 0.6633, 0.2109, 0.8624], ["Si", 0.8673, 0.5542, 0.7586], ["O", 0.4928, 0.6313, 0.9204], ["O", 0.8882, 0.0768, 0.8561], ["O", 0.6947, 0.3247, 0.6519], ["O", 0.5101, 0.4413, 0.8533], ["O", 0.4731, 0.3611, 0.7487], ["O", 0.4455, 0.7611, 0.7962], ["Zr", 0.0541, 0.8896, 0.9315], ["O", 0.2828, 0.0972, 0.7996], ["Si", 0.5039, 0.1035, 0.8551], ["Si", 0.2836, 0.7137, 0.8029], ["O", 0.2426, 0.0136, 0.9097], ["O", 0.4777, 0.7004, 0.6991], ["O", 0.8511, 0.1758, 0.9609], ["Si", 0.1838, 0.7687, 0.7467], ["O", 0.9913, 0.9903, 0.6529], ["Zr", 0.2941, 0.8506, 0.6712], ["O", 0.0579, 0.8534, 0.8293], ["O", 0.4937, 0.709, 0.8639], ["O", 0.9601, 0.1301, 0.7149], ["Zr", 0.9123, 0.9178, 0.8453], ["Zr", 0.274, 0.5977, 0.7131], ["O", 0.6368, 0.8289, 0.9593], ["Si", 0.5968, 0.4281, 0.7222], ["O", 0.3058, 0.6919, 0.6543], ["Zr", 0.9341, 0.301, 0.7322], ["O", 0.2311, 0.5626, 0.8991], ["O", 0.7119, 0.372, 0.9608], ["Si", 0.4249, 0.3326, 0.9392], ["O", 0.8073, 0.476, 0.8459], ["Si", 0.8503, 0.3439, 0.662], ["O", 0.812, 0.5747, 0.7893], ["O", 0.8149, 0.3076, 0.6965], ["Si", 0.809, 0.3276, 0.8465], ["Zr", 0.3777, 0.1247, 0.7323], ["O", 0.977, 1.0, 0.803], ["Si", 0.4537, 0.1486, 0.7978], ["Zr", 0.5612, 0.5976, 0.8806], ["Zr", 0.3331, 0.7369, 0.8769], ["O", 0.5599, 0.5138, 0.6999], ["Zr", 0.2684, 0.4717, 0.9314], ["O", 0.2556, 0.3838, 0.8596], ["O", 0.4865, 0.9852, 0.9649], ["O", 0.6635, 0.0185, 0.7069], ["O", 0.4085, 0.0187, 0.7017], ["O", 0.5609, 0.2766, 0.709], ["O", 0.0399, 0.2999, 0.9155], ["O", 0.1484, 0.8403, 0.648], ["O", 0.1388, 0.3242, 0.9637], ["O", 0.3543, 0.6557, 0.9607], ["O", 0.2858, 0.1303, 0.6495], ["Si", 0.073, 0.0907, 0.7267], ["O", 0.4912, 0.0602, 0.8206], ["O", 0.147, 0.2665, 0.6526], ["O", 0.3905, 0.1578, 0.8582], ["O", 0.2185, 0.1964, 0.7461], ["O", 0.1838, 0.8588, 0.9577], ["O", 0.8004, 0.0985, 0.7602], ["O", 0.1402, 0.1069, 0.8548], ["O", 0.1868, 0.5416, 0.8022], ["O", 0.8255, 0.1925, 0.6504], ["O", 0.9936, 0.8849, 0.8838], ["O", 0.2595, 0.6739, 0.7515], ["Zr", 0.0955, 0.9213, 0.7872], ["O", 0.6477, 0.8047, 0.7604], ["Si", 0.4962, 0.7575, 0.9408], ["O", 0.2978, 0.374, 0.7913], ["Zr", 0.7587, 0.9431, 0.731], ["O", 0.4902, 0.0031, 0.6505], ["O", 0.7594, 0.6832, 0.8611], ["O", 0.1275, 0.746, 0.8839], ["O", 0.0127, 0.4593, 0.958], ["O", 0.716, 0.9167, 0.8136], ["Zr", 0.3185, 0.2769, 0.8369], ["Si", 0.3278, 0.362, 0.7563], ["Si", 0.5746, 0.6506, 0.6836], ["O", 0.276, 0.7491, 0.8368], ["O", 0.9503, 0.3637, 0.8633], ["O", 0.3136, 0.3295, 0.9158], ["O", 0.3242, 0.4773, 0.7378], ["O", 0.2139, 0.799, 0.7864], ["O", 0.9987, 0.9834, 0.9591], ["Si", 0.683, 0.3506, 0.9262], ["O", 0.6069, 0.6453, 0.8068], ["O", 0.1994, 0.7493, 0.7092], ["Zr", 0.1972, 0.9543, 0.8673], ["O", 0.1628, 0.0936, 0.6977], ["Zr", 0.4177, 0.0133, 0.9292], ["Zr", 0.8663, 0.1219, 0.8018], ["Zr", 0.6069, 0.1312, 0.684], ["O", 0.0117, 0.7013, 0.7521], ["O", 0.98, 0.9533, 0.7459], ["O", 0.7469, 0.7895, 0.6926], ["O", 0.2198, 0.9373, 0.7461]]}, "structure_after_r2scan": {"lattice_angstrom": [[9.567, 5.524, 0.0], [-9.567, 5.524, 0.0], [0.0, 0.0, 45.907]], "sites_fractional": [["Ga", 0.0028, 0.5031, 0.6108], ["Ga", 0.1642, 0.835, 0.6094], ["Ga", 0.998, 0.9996, 0.6075], ["Ga", 0.1636, 0.3264, 0.6138], ["Ga", 0.3304, 0.6679, 0.614], ["Ga", 0.3316, 0.1645, 0.6109], ["Ga", 0.505, 0.5134, 0.6141], ["Ga", 0.668, 0.8362, 0.6088], ["Ga", 0.5011, 0.0011, 0.6102], ["Ga", 0.6683, 0.3342, 0.612], ["Ga", 0.834, 0.67, 0.61], ["Ga", 0.833, 0.1677, 0.6109], ["N", 0.1665, 0.6679, 0.5969], ["N", 0.3351, 0.0015, 0.5964], ["N", 0.1661, 0.1658, 0.5963], ["N", 0.3302, 0.4988, 0.6003], ["N", 0.4981, 0.8319, 0.5976], ["N", 0.5009, 0.3389, 0.6004], ["N", 0.6673, 0.6688, 0.5959], ["N", 0.8362, 0.0063, 0.5955], ["N", 0.6662, 0.168, 0.5966], ["N", 0.8333, 0.5021, 0.5976], ["N", 0.9995, 0.8353, 0.5955], ["N", 0.0031, 0.3343, 0.5977], ["Ga", 0.167, 0.6665, 0.5548], ["Ga", 0.3338, 0.0004, 0.5544], ["Ga", 0.1668, 0.1673, 0.5542], ["Ga", 0.3326, 0.4998, 0.5564], ["Ga", 0.4989, 0.8326, 0.5549], ["Ga", 0.5006, 0.335, 0.556], ["Ga", 0.6664, 0.6663, 0.5542], ["Ga", 0.8337, 0.0014, 0.5537], ["Ga", 0.6666, 0.1668, 0.5545], ["Ga", 0.8334, 0.5003, 0.5549], ["Ga", 0.9999, 0.8332, 0.5536], ["Ga", 0.0011, 0.3333, 0.5552], ["N", 0.0, 0.5, 0.5407], ["N", 0.1667, 0.8333, 0.5407], ["N", 0.0, 0.0, 0.5407], ["N", 0.1667, 0.3333, 0.5407], ["N", 0.3333, 0.6667, 0.5407], ["N", 0.3333, 0.1667, 0.5407], ["N", 0.5, 0.5, 0.5407], ["N", 0.6667, 0.8333, 0.5407], ["N", 0.5, 0.0, 0.5407], ["N", 0.6667, 0.3333, 0.5407], ["N", 0.8333, 0.6667, 0.5407], ["N", 0.8333, 0.1667, 0.5407], ["Ga", 0.0, 0.5, 0.498], ["Ga", 0.1667, 0.8333, 0.498], ["Ga", 0.0, 0.0, 0.498], ["Ga", 0.1667, 0.3333, 0.498], ["Ga", 0.3333, 0.6667, 0.498], ["Ga", 0.3333, 0.1667, 0.498], ["Ga", 0.5, 0.5, 0.498], ["Ga", 0.6667, 0.8333, 0.498], ["Ga", 0.5, 0.0, 0.498], ["Ga", 0.6667, 0.3333, 0.498], ["Ga", 0.8333, 0.6667, 0.498], ["Ga", 0.8333, 0.1667, 0.498], ["N", 0.1667, 0.6667, 0.4841], ["N", 0.3333, 1.0, 0.4841], ["N", 0.1667, 0.1667, 0.4841], ["N", 0.3333, 0.5, 0.4841], ["N", 0.5, 0.8333, 0.4841], ["N", 0.5, 0.3333, 0.4841], ["N", 0.6667, 0.6667, 0.4841], ["N", 0.8333, 1.0, 0.4841], ["N", 0.6667, 0.1667, 0.4841], ["N", 0.8333, 0.5, 0.4841], ["N", 0.0, 0.8333, 0.4841], ["N", 1.0, 0.3333, 0.4841], ["Ga", 0.1667, 0.6667, 0.4415], ["Ga", 0.3333, 1.0, 0.4415], ["Ga", 0.1667, 0.1667, 0.4415], ["Ga", 0.3333, 0.5, 0.4415], ["Ga", 0.5, 0.8333, 0.4415], ["Ga", 0.5, 0.3333, 0.4415], ["Ga", 0.6667, 0.6667, 0.4415], ["Ga", 0.8333, 1.0, 0.4415], ["Ga", 0.6667, 0.1667, 0.4415], ["Ga", 0.8333, 0.5, 0.4415], ["Ga", 0.0, 0.8333, 0.4415], ["Ga", 1.0, 0.3333, 0.4415], ["N", 0.0, 0.5, 0.4275], ["N", 0.1667, 0.8333, 0.4275], ["N", 0.0, 0.0, 0.4275], ["N", 0.1667, 0.3333, 0.4275], ["N", 0.3333, 0.6667, 0.4275], ["N", 0.3333, 0.1667, 0.4275], ["N", 0.5, 0.5, 0.4275], ["N", 0.6667, 0.8333, 0.4275], ["N", 0.5, 0.0, 0.4275], ["N", 0.6667, 0.3333, 0.4275], ["N", 0.8333, 0.6667, 0.4275], ["N", 0.8333, 0.1667, 0.4275], ["Ga", 0.0, 0.5, 0.3849], ["Ga", 0.1667, 0.8333, 0.3849], ["Ga", 0.0, 0.0, 0.3849], ["Ga", 0.1667, 0.3333, 0.3849], ["Ga", 0.3333, 0.6667, 0.3849], ["Ga", 0.3333, 0.1667, 0.3849], ["Ga", 0.5, 0.5, 0.3849], ["Ga", 0.6667, 0.8333, 0.3849], ["Ga", 0.5, 0.0, 0.3849], ["Ga", 0.6667, 0.3333, 0.3849], ["Ga", 0.8333, 0.6667, 0.3849], ["Ga", 0.8333, 0.1667, 0.3849], ["N", 0.1667, 0.6667, 0.3709], ["N", 0.3333, 1.0, 0.3709], ["N", 0.1667, 0.1667, 0.3709], ["N", 0.3333, 0.5, 0.3709], ["N", 0.5, 0.8333, 0.3709], ["N", 0.5, 0.3333, 0.3709], ["N", 0.6667, 0.6667, 0.3709], ["N", 0.8333, 1.0, 0.3709], ["N", 0.6667, 0.1667, 0.3709], ["N", 0.8333, 0.5, 0.3709], ["N", 0.0, 0.8333, 0.3709], ["N", 1.0, 0.3333, 0.3709], ["H", 0.3333, 1.0, 0.3487], ["H", 0.1667, 0.1667, 0.3487], ["H", 0.3333, 0.5, 0.3487], ["H", 0.5, 0.8333, 0.3487], ["H", 0.6667, 0.6667, 0.3487], ["H", 0.6667, 0.1667, 0.3487], ["H", 0.8333, 0.5, 0.3487], ["H", 0.0, 0.8333, 0.3487], ["H", 1.0, 0.3333, 0.3487], ["Ga", 0.0018, 0.4947, 0.9976], ["Ga", 0.1718, 0.8361, 0.9975], ["Ga", 0.9989, 0.0001, 0.9985], ["Ga", 0.1645, 0.331, 0.0033], ["Ga", 0.3346, 0.6663, 0.0012], ["Ga", 0.3387, 0.1669, 0.9983], ["Ga", 0.4921, 0.4924, 0.0008], ["Ga", 0.6632, 0.8347, 0.9985], ["Ga", 0.4992, 0.9987, 0.0031], ["Ga", 0.6697, 0.3327, 0.9988], ["Ga", 0.8335, 0.6644, 0.0053], ["Ga", 0.8306, 0.1637, 0.0006], ["N", 0.1656, 0.6659, 0.0122], ["N", 0.3309, 0.0009, 0.0145], ["N", 0.1696, 0.1639, 0.0131], ["N", 0.3313, 0.4993, 0.0155], ["N", 0.4995, 0.8304, 0.0155], ["N", 0.5034, 0.3321, 0.0139], ["N", 0.6637, 0.6639, 0.0121], ["N", 0.8313, 0.9961, 0.0134], ["N", 0.6675, 0.1679, 0.0145], ["N", 0.8381, 0.4998, 0.0135], ["N", 0.0013, 0.8324, 0.0132], ["N", 0.9969, 0.3308, 0.0156], ["Ga", 0.166, 0.6665, 0.0555], ["Ga", 0.3324, 0.0004, 0.0565], ["Ga", 0.1676, 0.1658, 0.056], ["Ga", 0.3329, 0.5003, 0.0573], ["Ga", 0.4999, 0.8328, 0.0571], ["Ga", 0.5003, 0.3322, 0.0562], ["Ga", 0.665, 0.6667, 0.0564], ["Ga", 0.8331, 0.9997, 0.056], ["Ga", 0.6673, 0.1674, 0.0566], ["Ga", 0.8344, 0.4984, 0.0566], ["Ga", 0.0021, 0.8348, 0.0563], ["Ga", 0.9991, 0.3333, 0.057], ["N", 0.0, 0.5, 0.0705], ["N", 0.1667, 0.8333, 0.0705], ["N", 0.0, 0.0, 0.0705], ["N", 0.1667, 0.3333, 0.0705], ["N", 0.3333, 0.6667, 0.0705], ["N", 0.3333, 0.1667, 0.0705], ["N", 0.5, 0.5, 0.0705], ["N", 0.6667, 0.8333, 0.0705], ["N", 0.5, 0.0, 0.0705], ["N", 0.6667, 0.3333, 0.0705], ["N", 0.8333, 0.6667, 0.0705], ["N", 0.8333, 0.1667, 0.0705], ["Ga", 0.0, 0.5, 0.1131], ["Ga", 0.1667, 0.8333, 0.1131], ["Ga", 0.0, 0.0, 0.1131], ["Ga", 0.1667, 0.3333, 0.1131], ["Ga", 0.3333, 0.6667, 0.1131], ["Ga", 0.3333, 0.1667, 0.1131], ["Ga", 0.5, 0.5, 0.1131], ["Ga", 0.6667, 0.8333, 0.1131], ["Ga", 0.5, 0.0, 0.1131], ["Ga", 0.6667, 0.3333, 0.1131], ["Ga", 0.8333, 0.6667, 0.1131], ["Ga", 0.8333, 0.1667, 0.1131], ["N", 0.1667, 0.6667, 0.1271], ["N", 0.3333, 1.0, 0.1271], ["N", 0.1667, 0.1667, 0.1271], ["N", 0.3333, 0.5, 0.1271], ["N", 0.5, 0.8333, 0.1271], ["N", 0.5, 0.3333, 0.1271], ["N", 0.6667, 0.6667, 0.1271], ["N", 0.8333, 1.0, 0.1271], ["N", 0.6667, 0.1667, 0.1271], ["N", 0.8333, 0.5, 0.1271], ["N", 0.0, 0.8333, 0.1271], ["N", 1.0, 0.3333, 0.1271], ["Ga", 0.1667, 0.6667, 0.1697], ["Ga", 0.3333, 1.0, 0.1697], ["Ga", 0.1667, 0.1667, 0.1697], ["Ga", 0.3333, 0.5, 0.1697], ["Ga", 0.5, 0.8333, 0.1697], ["Ga", 0.5, 0.3333, 0.1697], ["Ga", 0.6667, 0.6667, 0.1697], ["Ga", 0.8333, 1.0, 0.1697], ["Ga", 0.6667, 0.1667, 0.1697], ["Ga", 0.8333, 0.5, 0.1697], ["Ga", 0.0, 0.8333, 0.1697], ["Ga", 1.0, 0.3333, 0.1697], ["N", 0.0, 0.5, 0.1837], ["N", 0.1667, 0.8333, 0.1837], ["N", 0.0, 0.0, 0.1837], ["N", 0.1667, 0.3333, 0.1837], ["N", 0.3333, 0.6667, 0.1837], ["N", 0.3333, 0.1667, 0.1837], ["N", 0.5, 0.5, 0.1837], ["N", 0.6667, 0.8333, 0.1837], ["N", 0.5, 0.0, 0.1837], ["N", 0.6667, 0.3333, 0.1837], ["N", 0.8333, 0.6667, 0.1837], ["N", 0.8333, 0.1667, 0.1837], ["Ga", 0.0, 0.5, 0.2263], ["Ga", 0.1667, 0.8333, 0.2263], ["Ga", 0.0, 0.0, 0.2263], ["Ga", 0.1667, 0.3333, 0.2263], ["Ga", 0.3333, 0.6667, 0.2263], ["Ga", 0.3333, 0.1667, 0.2263], ["Ga", 0.5, 0.5, 0.2263], ["Ga", 0.6667, 0.8333, 0.2263], ["Ga", 0.5, 0.0, 0.2263], ["Ga", 0.6667, 0.3333, 0.2263], ["Ga", 0.8333, 0.6667, 0.2263], ["Ga", 0.8333, 0.1667, 0.2263], ["N", 0.1667, 0.6667, 0.2402], ["N", 0.3333, 1.0, 0.2402], ["N", 0.1667, 0.1667, 0.2402], ["N", 0.3333, 0.5, 0.2402], ["N", 0.5, 0.8333, 0.2402], ["N", 0.5, 0.3333, 0.2402], ["N", 0.6667, 0.6667, 0.2402], ["N", 0.8333, 1.0, 0.2402], ["N", 0.6667, 0.1667, 0.2402], ["N", 0.8333, 0.5, 0.2402], ["N", 0.0, 0.8333, 0.2402], ["N", 1.0, 0.3333, 0.2402], ["H", 0.3333, 1.0, 0.2625], ["H", 0.1667, 0.1667, 0.2625], ["H", 0.3333, 0.5, 0.2625], ["H", 0.5, 0.8333, 0.2625], ["H", 0.6667, 0.6667, 0.2625], ["H", 0.6667, 0.1667, 0.2625], ["H", 0.8333, 0.5, 0.2625], ["H", 0.0, 0.8333, 0.2625], ["H", 1.0, 0.3333, 0.2625], ["O", 0.8413, 0.7124, 0.6487], ["O", 0.7508, 0.5264, 0.7348], ["O", 0.3781, 0.1846, 0.9571], ["O", 0.4907, 0.1231, 0.7655], ["O", 0.4232, 0.441, 0.9635], ["O", 0.5231, 0.3095, 0.8081], ["Si", 0.1516, 0.1282, 0.6633], ["O", 0.5803, 0.1822, 0.9187], ["O", 0.8045, 0.4395, 0.9052], ["O", 0.4444, 0.837, 0.9178], ["Si", 0.1503, 0.3834, 0.7966], ["O", 0.4105, 0.9605, 0.8758], ["Zr", 0.6711, 0.5143, 0.8214], ["O", 0.8023, 0.2512, 0.8162], ["O", 0.0528, 0.2992, 0.7695], ["Si", 0.6026, 0.7789, 0.7954], ["Si", 0.8304, 0.8417, 0.6608], ["O", 0.7225, 0.8805, 0.6464], ["Si", 0.985, 0.3053, 0.9488], ["Zr", 0.0529, 0.2642, 0.8708], ["Zr", 0.909, 0.631, 0.8864], ["O", 0.9853, 0.4817, 0.6506], ["O", 0.5609, 0.4038, 0.92], ["O", 0.8911, 0.42, 0.7573], ["O", 0.8957, 0.6949, 0.9256], ["O", 0.0991, 0.4297, 0.7114], ["O", 0.5341, 0.5914, 0.6511], ["O", 0.0646, 0.2747, 0.8223], ["O", 0.6599, 0.2074, 0.8633], ["Si", 0.8688, 0.5518, 0.7591], ["O", 0.4883, 0.6275, 0.9205], ["O", 0.8878, 0.0764, 0.8563], ["O", 0.6975, 0.326, 0.6522], ["O", 0.5083, 0.4368, 0.8532], ["O", 0.475, 0.356, 0.7493], ["O", 0.4516, 0.7682, 0.7972], ["Zr", 0.0508, 0.8889, 0.9317], ["O", 0.2836, 0.0954, 0.8004], ["Si", 0.5009, 0.0997, 0.8556], ["Si", 0.2856, 0.7139, 0.8014], ["O", 0.2379, 0.0098, 0.9095], ["O", 0.4771, 0.6964, 0.6993], ["O", 0.8459, 0.1759, 0.961], ["Si", 0.1854, 0.7705, 0.7476], ["O", 0.9919, 0.9876, 0.6537], ["Zr", 0.2994, 0.8458, 0.6717], ["O", 0.0529, 0.8519, 0.8297], ["O", 0.4873, 0.7047, 0.8636], ["O", 0.964, 0.131, 0.7153], ["Zr", 0.9075, 0.9157, 0.8453], ["Zr", 0.2807, 0.5975, 0.7166], ["O", 0.6315, 0.8263, 0.9593], ["Si", 0.5986, 0.4251, 0.7228], ["O", 0.3139, 0.6949, 0.653], ["Zr", 0.9337, 0.2986, 0.7329], ["O", 0.2261, 0.5602, 0.8991], ["O", 0.7043, 0.3709, 0.9607], ["Si", 0.417, 0.3294, 0.9394], ["O", 0.8051, 0.4726, 0.8462], ["Si", 0.8526, 0.3446, 0.6621], ["O", 0.8133, 0.5749, 0.7897], ["O", 0.8201, 0.3093, 0.6967], ["Si", 0.8055, 0.3238, 0.8472], ["Zr", 0.3803, 0.122, 0.7321], ["O", 0.9815, 0.0057, 0.8034], ["Si", 0.4539, 0.1458, 0.7981], ["Zr", 0.5534, 0.5927, 0.8802], ["Zr", 0.3258, 0.7334, 0.876], ["O", 0.5572, 0.5105, 0.7014], ["Zr", 0.2617, 0.4701, 0.9315], ["O", 0.2558, 0.3828, 0.8601], ["O", 0.4852, 0.9842, 0.9649], ["O", 0.6714, 0.0198, 0.7071], ["O", 0.415, 0.0157, 0.7024], ["O", 0.5638, 0.2751, 0.7091], ["O", 0.0352, 0.3002, 0.9158], ["O", 0.1563, 0.8421, 0.6488], ["O", 0.1329, 0.3222, 0.9639], ["O", 0.3498, 0.6536, 0.9607], ["O", 0.2874, 0.1322, 0.6497], ["Si", 0.0764, 0.091, 0.7271], ["O", 0.4904, 0.0575, 0.8211], ["O", 0.145, 0.2641, 0.6528], ["O", 0.3879, 0.1541, 0.8587], ["O", 0.2208, 0.1962, 0.7466], ["O", 0.1846, 0.8623, 0.9579], ["O", 0.8022, 0.0966, 0.7607], ["O", 0.1386, 0.1061, 0.8553], ["O", 0.1926, 0.5407, 0.8015], ["O", 0.8252, 0.1916, 0.6507], ["O", 0.9879, 0.8803, 0.8841], ["O", 0.2699, 0.6844, 0.7546], ["Zr", 0.0958, 0.9225, 0.7878], ["O", 0.6504, 0.8037, 0.7611], ["Si", 0.4914, 0.7541, 0.9405], ["O", 0.2961, 0.3648, 0.793], ["Zr", 0.7633, 0.9421, 0.7318], ["O", 0.4933, 0.0033, 0.6507], ["O", 0.7536, 0.6789, 0.8615], ["O", 0.1219, 0.7419, 0.8833], ["O", 0.0092, 0.4594, 0.9582], ["O", 0.7223, 0.9112, 0.8146], ["Zr", 0.3177, 0.2738, 0.8374], ["Si", 0.3317, 0.3586, 0.758], ["Si", 0.5749, 0.646, 0.684], ["O", 0.2727, 0.7442, 0.8358], ["O", 0.9461, 0.3598, 0.8644], ["O", 0.3041, 0.3253, 0.9165], ["O", 0.3325, 0.4821, 0.7419], ["O", 0.211, 0.8017, 0.7872], ["O", 0.9929, 0.9813, 0.9594], ["Si", 0.6742, 0.3481, 0.9262], ["O", 0.6023, 0.6393, 0.8067], ["O", 0.2062, 0.7457, 0.7106], ["Zr", 0.1923, 0.9519, 0.8671], ["O", 0.1662, 0.0948, 0.6981], ["Zr", 0.4115, 0.0082, 0.9294], ["Zr", 0.8677, 0.1218, 0.8025], ["Zr", 0.6125, 0.1301, 0.684], ["O", 0.0129, 0.6967, 0.7517], ["O", 0.9819, 0.9528, 0.746], ["O", 0.7465, 0.7845, 0.6929], ["O", 0.2191, 0.9374, 0.7459]]}, "definitions": "The barrier for holes is the channel's valence edge less the insulator's, and that for electrons is the insulator's conduction edge less the channel's. By our own rule, the glass's valence edge passes over one filled level for every 20 anions, which in oxides usually puts it 0.2 to 0.7 eV under the highest, and with nitrogen can put it further. Its conduction edge passes over up to as many empty levels that are spread over fewer than ten atoms.", "run_times": ["r²SCAN and HSE06 on the channel's crystal (4 atoms): 11 s on 16 vCPUs (Intel Xeon).", "melt, quench and vibrations of the glass with PET-MAD, 6 runs (108 atoms): 3,154 to 3,234 s each on 4 vCPUs (AMD EPYC).", "r²SCAN relaxation of the glass in the DFT code, 6 runs (108 atoms): 109 to 678 s each on 16 vCPUs (AMD EPYC, Intel Xeon).", "levels of the glass in the DFT code, once with HSE06 and twice with dielectric-dependent PBE0, 6 runs (108 atoms): 219 to 726 s each on 16 vCPUs (AMD EPYC, Intel Xeon).", "melt and quench of the insulator on the channel with PET-MAD, 10 runs (291 atoms): 801 to 1,720 s each on 16 vCPUs (AMD EPYC, Intel Xeon).", "r²SCAN relaxation of the stack in the DFT code, 10 runs (381 atoms): 300 to 501 s each on 16 vCPUs (AMD EPYC, Intel Xeon)."]}